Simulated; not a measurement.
{"formula": "ZnMnO2", "space_group": "I-42d", "property": "refractive index and optical absorption", "method": {"name": "r²SCAN+U by independent particles, moved to HSE06's gap, without excitons, local fields, phonons or spin–orbit coupling", "program": "dft", "known_error": "We have no test on magnets, and in our tests on 54 other crystals with direct gaps over 1.2 eV, it missed the refractive index measured below the gap by 3% on average."}, "notes": ["In a magnet one shift for all transitions is crude, and those within an ion's own shell, which colour many such crystals, are missing.", "The onsets share the error of HSE06's gap. In our tests on eight chalcogenides of divalent manganese, HSE06 missed the measured gap by 0.3 eV on average, and was about 1 eV too narrow in the one oxide.", "The remaining notes are on the crystal's structure and ground state.", "In our tests on oxides of divalent Mn or Ni, the gap in r²SCAN with a U was mostly too narrow, by up to 1.8 eV.", "r²SCAN+U can choose the wrong magnetic order, or give one to a crystal that really has none."], "values": {"refractive_index_at_long_wavelengths": 1.99, "electronic_permittivity": 3.96, "refractive_index_at_589_nm": 2.17, "refractive_index_at_589_nm_by_polarisation": {"across c": 2.18, "along c": 2.15}, "birefringence_at_long_wavelengths": 0.002, "birefringence_at_589_nm": 0.028, "abbe_number": null, "onset_of_direct_absorption_at_1_per_μm_eV": 2.19, "onset_above_band_gap_eV": 0.04, "onset_of_direct_absorption_at_10_per_μm_eV": 4.51, "direct_absorption_at_589_nm_per_μm": 0, "efficiency_of_an_ideal_solar_cell_0.5_μm_thick_by_direct_absorption_percent": 18.3}, "structure": {"cell": {"a": 4.67, "c": 9.179}, "sites": [["Zn", "4a", 0, 0, 0], ["Mn", "4b", 0, 0, 0.5], ["O", "8d", 0.2356, 0.25, 0.125]], "relaxed_in": "r²SCAN+U (U = 1.7 eV on Mn)", "starting_structure": "a calculated one from the Open Quantum Materials Database"}, "ground_state": {"method": "r²SCAN+U", "program": "dft", "energy_above_hull_meV_per_atom": 15, "magnetic_order": "antiferromagnetic"}, "notes_on_the_results": {"notes": ["Every transition is moved up by 1.00 eV, which makes the least direct gap 2.17 eV, as in HSE06. The band gap in HSE06 is 2.14 eV, and without phonons nothing is absorbed between the two.", "The transition across r²SCAN+U's least direct gap, at Γ, is allowed: its Kane energy 2|p|²/m is 1.46 eV, as a mean over polarisations (2.2 across c and 0.00 along c). That is summed over the 2 transitions within about 0.03 eV of the lowest.", "The polarisations' onsets lie close together: their spread, from where one reaches 1 per μm to where all do, is 0.07 eV.", "Up to 9 eV, the mean ε₂, smoothed, has peaks of 4.1 at 6.5 eV and 3.5 at 8.1 eV.", "The mean index rises by 0.0437 from 656 to 486 nm, for an Abbe number of 26.8, which doesn't count, since the crystal absorbs at or near those wavelengths.", "Sunlight (AM1.5G) offers 11.6 mA/cm² above the band gap of 2.14 eV, of which a film 500 nm thick on a mirror, with no reflection at its front, absorbs 10.8. With only the radiative loss of a perfect absorber with that gap, a film's efficiency would be 18.3%."]}, "run_times": {"this_property": ["HSE06 single point with band energies (8 atoms, 75 k-points, bands at 5 k-points, spin-polarised): 30 s on 16 vCPUs (AMD EPYC).", "r²SCAN+U single point with independent-particle optics, 2 runs (8 atoms, 400 k-points, spin-polarised): 60 s (1 k-point for the optics, 21 empty bands) and 7.7 min (33 empty bands) on 4 vCPUs (AMD EPYC).", "Together these used 43 vCPU-minutes."]}}